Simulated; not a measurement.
{"formula": "CrCoNi14", "space_group": "Amm2", "property": "magnetocrystalline anisotropy and orbital moments", "method": {"name": "r²SCAN with spin–orbit coupling, in the projected form, by second variation, summed by tetrahedra, without the spins' canting", "program": "dft", "known_error": "On 20 ferromagnetic metals in our tests, given their measured structures and orders, it had the measured easy direction for 16 and the anisotropy constant within a factor of two for 10, but another order can reverse its sign. r²SCAN has no unique form for spins that can tilt. On 60 random magnets with small cells, in the DFT code but with smearing, older PAW data and coarser k-meshes, the spin–orbit part in its multicollinear form, which we trust less, differed from the projected form's by a median of 21%, and had the other sign for 6."}, "notes": ["The anisotropy field is 2K/M, the magnetic hardness is √(K/μ₀M²), and the bound on the energy product is for a coercivity as large as that field.", "The anisotropy is for 0 K, and includes the dipolar energy. We haven't tested the orbital moments against measurements.", "An element's sites are numbered as they come in the structure.", "The remaining notes are on the crystal's structure and ground state.", "r²SCAN puts the magnetic metals Cr, Fe and Co too low in energy beside many of their compounds, so one that has been made can seem unstable, most of all where that element is among its competing phases.", "r²SCAN can give a metal moments that are too large, or that the real one lacks, and can choose the wrong order."], "structure": {"cell": {"a": 8.094, "b": 4.942, "c": 8.562}, "sites": [["Cr", "2a", 0, 0, 0], ["Co", "2a", 0, 0, 0.4994], ["Ni", "2b", 0.5, 0, 0.1693], ["Ni", "2b", 0.5, 0, 0.6685], ["Ni", "4c", 0.2522, 0, 0.8359], ["Ni", "4c", 0.2472, 0, 0.3368], ["Ni", "4d", 0, 0.249, 0.7494], ["Ni", "4e", 0.5, 0.2507, 0.9176], ["Ni", "8f", 0.2513, 0.2509, 0.0859]], "relaxed_in": "r²SCAN", "starting_structure": "a calculated one from the Alexandria database"}, "values": {"anisotropy_constant_MJ_per_m3": 0.15, "anisotropy_energy_meV_per_magnetic_atom": 0.01, "easy_axis": "a", "hard_axis": "c", "direction_is_clear_of_the_k_point_error": true, "anisotropy_field_T": 0.38, "magnetic_hardness_parameter": 0.44, "bound_on_the_energy_product_kJ_per_m3": 184, "spin_magnetisation_T": 0.99, "orbital_moments_μB": {"spins along a": {"Cr": -0.001, "Co": 0.067, "Ni1": 0.05, "Ni2": 0.049, "Ni3": 0.051, "Ni4": 0.062, "Ni5": 0.027, "Ni6": 0.048, "Ni7": 0.047}, "spins along b": {"Cr": -0.005, "Co": 0.082, "Ni1": 0.057, "Ni2": 0.059, "Ni3": 0.047, "Ni4": 0.063, "Ni5": 0.033, "Ni6": 0.046, "Ni7": 0.044}}}, "ground_state": {"method": "r²SCAN", "program": "dft", "energy_above_hull_meV_per_atom": 49, "magnetic_order": "ferromagnetic"}, "notes_on_the_results": {"notes": ["Spin–orbit coupling is added to the collinear state by second variation. In r²SCAN the spin moments within atomic spheres are Cr 2.56, Co 1.89, Ni1 0.77, Ni2 0.81, Ni3 0.75, Ni4 0.90, Ni5 0.68, Ni6 0.81, Ni7 0.76 μB. The magnetic atoms are taken to be those of Cr, Co, Ni1, Ni2, Ni3, Ni4, Ni5, Ni6 and Ni7.", "The easiest direction is a. Spins along b cost 0.0100 meV per magnetic atom more, and along c, the hardest, 0.0115. The barrier between the first two is K = 0.150 MJ/m³, to within about 0.039 from the k-points and how they are summed.", "In meV per magnetic atom, the energy along b less that along a is made of +0.0081 from spin–orbit coupling in second variation with smearing, +0.0052 from removing the smearing and −0.0033 from the dipolar fields between the atoms (without a sample's shape). Half the change in each element's spin–orbit energy is Cr −0.0080, Co −0.0034, Ni +0.0186. That splits what two elements cause together equally between them, and would add up to the first part if second order were exact. The shares leave out what removing the smearing adds, so they are at best a rough guide to which element causes the anisotropy.", "Orbital moments are means over a site's atoms, projected on orthogonalised (Löwdin) atomic orbitals, in second variation, and positive where parallel to the atom's spin.", "The dipolar part is summed over the spin density of the run without spin–orbit coupling. It leaves out each atom's field on itself, taking an atom to be all the points that lie nearest to it.", "In its projected form, r²SCAN sees the spin density only along the direction that is being tested, so a tilt of the spins away from that direction has no exchange field. Symmetry lets the spins cant when they lie along some of these directions. The projected form leaves out the energy of that canting, which can exceed the whole anisotropy, and reverse its sign.", "The finest k-mesh has 6,912 points. The directions' energies are summed on it by tetrahedra, which have no smearing but converge more slowly with the k-mesh. The density, the spin and orbital moments and the elements' shares have a Gaussian smearing of 0.1 eV. The PAW data and the cutoff, of 561 eV, are the defaults of the DFT code."]}, "run_times": {"this_property": ["r²SCAN single point (16 atoms, 256 k-points, spin-polarised): 75 s on 8 vCPUs (Intel Xeon).", "NumPy and SciPy, dipolar sum over the spin density: 6 s on 8 vCPUs (Intel Xeon).", "r²SCAN single point with force-theorem magnetic anisotropy, continued from the converged state, 2 runs (16 atoms, 256 k-points, spin-polarised): 12 min (2,048-point k-mesh for the non-self-consistent bands) and 31 min (6,912-point k-mesh for the non-self-consistent bands) on 8 vCPUs (Intel Xeon).", "Together these used 6.0 vCPU-hours."]}}